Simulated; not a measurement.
{"material": "amorphous SiO₂/largely crystalline HfO₂ with an oxide layer of P", "family": "dipole layers between amorphous silica and largely crystalline hafnia", "design": {"dopant": "P", "codopant": null, "share": 50}, "added_cations_1e14_per_cm2": {"P": 7.26}, "method": "Learned potentials made this structure. NEP89 quenched the two films, and PET-MAD relaxed them, and then, with every mass set to 25 u, melted the middle of the stack at 5000 K, held it at 3200 K for 4.5 ps, cooled it to 1400 K in 9 ps and then to 100 K, and relaxed it. r²SCAN at 500 eV (PAW, Γ point, dipole correction) then relaxed it for up to 12 steps, towards 0.12 eV/Å. Atoms tagged 0 stayed where the potentials put them, and those tagged 2 moved as one body. The undoped stacks' and crystalline oxides' values were calculated beforehand in the DFT code, with the same PAW files. A threshold shift is the vacuum step of a blank, which is the same stack with a layer of HfO₂, less this stack's. In trials with P alone, no chain of bonds joined the silica to the hafnia in 3 of 16 cells. The shift of such a cell is that of two separate faces with the oxide between them, and not of a bonded gate stack.", "check_against_measurements": "This method missed its check: for six elements, differences between mean shifts were 0.32 V off, where 0.25 was allowed and predicting no change gives 0.44. That supports a large change's direction, and not its size. The other quantities are unchecked. No measured shift was compared for P.", "limits": "There is no silicon channel, gate metal or fixed charge, and the layer was put at the interface by hand. The potentials have no explicit long-range electrostatics. PET-MAD's energies favour large dipoles more than r²SCAN's do, so it probably exaggerates differences between layers. The slab's free faces can set its gap. The melt's height is fixed by an assumed volume for each oxide, which the added thickness mostly repeats.", "note": "This is one small glass. Its step scatters from glass to glass by 0.6 to 1.2 V, depending on the layer, so only the mean of many is a prediction. A state's shares are as the DFT code divides it among the atoms, and another division would give other shares.", "zero_of_the_shifts": "The blank only adds HfO₂ to HfO₂, which should shift nothing, yet its vacuum step lies 0.26 ± 0.05 V from that of the stack with no layer, for an unknown cause. So the zero of these shifts is unsure by about that much, and those from the blank were mostly more negative than the measured ones.", "threshold_shift_of_all_cells_V": {"mean": -0.386, "standard_error": 0.126, "cells": 123, "mean_from_the_stack_with_no_layer": -0.117}, "r2SCAN": {"vacuum_step_hafnia_less_silica_eV": -1.721, "slab_gap_eV": 3.889, "highest_filled_state_shares": {"O": 0.96, "Si": 0.0, "Hf": 0.0, "P": 0.03}, "lowest_empty_state_shares": {"O": 0.39, "Si": 0.0, "Hf": 0.61, "P": 0.0}, "threshold_shift_V": 0.103, "largest_force_left_eV_per_angstrom": 0.104, "dopants": {"P": {"effective_coordination_number": 3.85, "oxygen_bond_angstrom": 1.533, "share_of_its_oxygens_on_Si": 0.14, "share_of_its_oxygens_on_Hf": 0.69}}, "Si_O_Si_bridges": 46, "oxygens_on_one_Si": 4, "O_O_bonds": 0}, "structure_from_the_learned_potentials": {"cell_angstrom": [10.5, 10.5, 30.0], "elements": "O O O O Si O Si O O O O O Si O O Si Si Si O Si Si O O O Si O Si O O Si O O O Si O O O O O Si Si O O Si O O O O O Si Si O O O O O O Si Si O Si O O O Si Si O O Si O O Si O O Hf Hf O O O O O O O O O Hf Hf O Hf O Hf Hf Hf Hf O O Hf O Hf O O O O O O O O Hf Hf O Hf Hf Hf O O O Hf O O O O O O Hf O Hf O O O O O O Hf Hf O O O Hf O O O O Hf Hf O O O O O P P O O O O O O O O P P O P O O O P O P P O O", "tags": "1011000011011110101110010000111011011111000100010111010000001110010100101121121211222112121112222122121112122222112222212112111112122121111222121111111111111111111111111111", "positions_angstrom": [[1.106, 4.847, 14.982], [8.443, 6.073, 7.652], [7.448, 7.799, 11.539], [4.822, 7.428, 12.432], [9.724, 2.888, 8.133], [2.887, 0.908, 7.838], [4.263, 3.494, 6.806], [10.034, 6.24, 5.642], [0.832, 9.111, 9.931], [2.748, 10.299, 11.364], [4.219, 4.968, 6.139], [9.59, 6.848, 10.006], [3.441, 1.83, 9.101], [5.525, 7.442, 9.927], [2.171, 7.871, 11.937], [7.697, 0.242, 5.663], [1.921, 1.168, 11.545], [8.454, 5.959, 6.019], [6.69, 1.798, 10.755], [2.229, 8.934, 10.714], [5.876, 8.14, 11.389], [3.634, 6.554, 8.001], [2.22, 6.694, 5.836], [8.51, 0.529, 11.718], [1.938, 1.7, 6.751], [7.77, 4.581, 5.429], [6.352, 8.117, 5.923], [4.83, 7.526, 5.778], [7.841, 5.024, 10.141], [5.88, 0.406, 10.5], [8.701, 3.215, 11.772], [3.028, 2.708, 6.05], [8.92, 8.913, 8.846], [8.995, 5.601, 9.108], [8.655, 2.882, 6.946], [9.075, 2.018, 9.403], [5.58, 9.753, 11.626], [1.876, 3.895, 12.681], [2.419, 2.153, 10.356], [8.316, 1.917, 10.855], [7.491, 9.409, 8.306], [9.236, 10.458, 5.22], [0.541, 7.594, 7.737], [9.875, 10.338, 12.195], [6.641, 9.567, 5.191], [3.904, 3.24, 8.398], [10.012, 4.357, 8.768], [6.728, 9.966, 9.542], [6.643, 8.289, 7.506], [4.009, 7.046, 9.485], [8.168, 4.743, 11.728], [2.008, 1.402, 13.181], [7.672, 0.173, 7.297], [9.796, 8.711, 12.058], [0.144, 10.117, 7.504], [0.609, 8.67, 5.336], [5.844, 3.1, 6.635], [0.024, 8.908, 8.585], [0.727, 7.261, 6.136], [7.322, 1.73, 5.111], [9.014, 7.38, 11.486], [3.459, 6.051, 10.681], [3.26, 8.478, 9.584], [1.306, 0.767, 5.579], [0.179, 10.134, 5.874], [3.351, 6.768, 12.164], [0.671, 2.4, 7.552], [9.162, 5.933, 12.264], [3.73, 6.478, 6.403], [7.495, 7.1, 5.377], [4.593, 0.932, 9.728], [7.357, 3.101, 6.017], [7.634, 3.663, 19.206], [0.901, 10.205, 19.001], [7.378, 7.056, 24.461], [0.95, 3.586, 20.804], [9.673, 10.144, 16.58], [8.526, 1.807, 24.889], [8.628, 0.456, 18.682], [8.852, 3.558, 23.076], [10.161, 1.673, 21.254], [10.195, 9.159, 21.215], [3.276, 5.303, 24.886], [0.878, 3.554, 22.883], [0.839, 8.806, 24.842], [1.586, 10.35, 20.836], [7.5, 3.598, 16.866], [8.527, 8.805, 24.889], [6.337, 3.389, 20.75], [6.126, 3.559, 22.876], [1.164, 9.834, 17.102], [0.673, 3.645, 16.831], [1.273, 6.934, 20.763], [7.378, 3.557, 24.462], [3.282, 8.81, 24.885], [6.085, 8.808, 24.83], [4.718, 8.809, 23.356], [10.036, 5.251, 21.184], [9.969, 8.807, 23.367], [3.281, 1.807, 24.885], [1.426, 5.489, 17.353], [3.597, 3.557, 23.068], [0.386, 0.751, 11.299], [6.523, 5.325, 17.51], [2.273, 8.594, 21.191], [3.602, 7.057, 23.076], [4.627, 1.185, 17.816], [4.717, 1.809, 23.355], [7.381, 0.055, 24.462], [0.837, 1.808, 24.844], [9.969, 1.808, 23.368], [2.131, 3.555, 24.466], [5.809, 10.446, 20.698], [7.617, 4.299, 14.975], [8.85, 7.06, 23.071], [6.081, 5.308, 24.833], [2.131, 7.057, 24.466], [6.128, 7.055, 22.874], [0.88, 7.06, 22.882], [5.481, 5.243, 21.262], [3.601, 0.06, 23.069], [3.352, 3.897, 14.854], [3.275, 9.581, 17.364], [2.136, 0.056, 24.467], [0.178, 3.852, 19.045], [6.112, 7.102, 20.717], [7.301, 1.463, 20.915], [4.875, 2.025, 20.942], [2.189, 2.024, 20.52], [0.833, 5.311, 24.834], [7.772, 6.45, 20.004], [8.523, 5.31, 24.885], [4.715, 5.306, 23.358], [3.534, 2.367, 19.067], [6.085, 1.81, 24.829], [4.942, 8.742, 21.307], [2.17, 5.175, 20.835], [9.082, 5.148, 19.26], [7.392, 9.265, 20.699], [8.854, 0.057, 23.076], [0.88, 0.056, 22.886], [6.129, 0.056, 22.876], [8.887, 0.142, 20.616], [9.965, 5.31, 23.361], [2.903, 5.987, 13.529], [9.223, 4.511, 17.172], [5.54, 9.564, 18.723], [2.357, 2.926, 17.662], [1.726, 0.21, 15.342], [5.151, 5.351, 18.151], [4.255, 10.249, 18.288], [0.91, 7.882, 16.873], [3.567, 0.14, 19.677], [4.896, 4.012, 18.964], [10.456, 6.769, 18.961], [2.273, 7.28, 18.919], [0.513, 2.36, 15.001], [5.347, 5.313, 14.641], [4.957, 6.574, 18.989], [1.005, 1.105, 14.347], [9.163, 0.884, 17.316], [7.354, 6.808, 14.386], [4.592, 4.369, 15.615], [4.151, 5.273, 16.878], [8.027, 1.663, 16.621], [6.848, 4.894, 12.706], [1.191, 6.83, 17.954], [10.384, 1.793, 17.462], [6.928, 5.433, 14.2], [2.129, 4.65, 13.904], [5.442, 3.257, 16.134], [10.329, 0.243, 13.728]]}, "structure_after_r2SCAN": {"cell_angstrom": [10.5, 10.5, 30.0], "elements": "O O O O Si O Si O O O O O Si O O Si Si Si O Si Si O O O Si O Si O O Si O O O Si O O O O O Si Si O O Si O O O O O Si Si O O O O O O Si Si O Si O O O Si Si O O Si O O Si O O Hf Hf O O O O O O O O O Hf Hf O Hf O Hf Hf Hf Hf O O Hf O Hf O O O O O O O O Hf Hf O Hf Hf Hf O O O Hf O O O O O O Hf O Hf O O O O O O Hf Hf O O O Hf O O O O Hf Hf O O O O O P P O O O O O O O O P P O P O O O P O P P O O", "tags": "1011000011011110101110010000111011011111000100010111010000001110010100101121121211222112121112222122121112122222112222212112111112122121111222121111111111111111111111111111", "positions_angstrom": [[1.116, 4.727, 14.883], [8.443, 6.073, 7.652], [7.44, 7.79, 11.541], [4.808, 7.39, 12.42], [9.724, 2.888, 8.133], [2.887, 0.908, 7.838], [4.263, 3.494, 6.806], [10.034, 6.24, 5.642], [0.844, 9.093, 9.922], [2.752, 10.286, 11.33], [4.219, 4.968, 6.139], [9.583, 6.833, 9.994], [3.452, 1.826, 9.092], [5.54, 7.428, 9.923], [2.18, 7.846, 11.914], [7.697, 0.242, 5.663], [1.926, 1.153, 11.512], [8.454, 5.959, 6.019], [6.68, 1.783, 10.77], [2.245, 8.914, 10.696], [5.868, 8.118, 11.392], [3.634, 6.554, 8.001], [2.22, 6.694, 5.836], [8.52, 0.509, 11.68], [1.938, 1.7, 6.751], [7.77, 4.581, 5.429], [6.352, 8.117, 5.923], [4.83, 7.526, 5.778], [7.827, 5.001, 10.088], [5.874, 0.39, 10.502], [8.694, 3.2, 11.752], [3.028, 2.708, 6.05], [8.921, 8.911, 8.848], [8.996, 5.593, 9.093], [8.655, 2.882, 6.946], [9.065, 2.012, 9.389], [5.562, 9.73, 11.617], [1.734, 3.829, 12.521], [2.438, 2.148, 10.345], [8.306, 1.904, 10.838], [7.491, 9.409, 8.306], [9.236, 10.458, 5.22], [0.541, 7.594, 7.737], [9.88, 10.301, 12.125], [6.641, 9.567, 5.191], [3.904, 3.24, 8.398], [10.012, 4.357, 8.768], [6.742, 9.964, 9.549], [6.643, 8.289, 7.506], [4.028, 7.036, 9.474], [8.156, 4.721, 11.667], [2.033, 1.345, 13.153], [7.672, 0.173, 7.297], [9.796, 8.678, 12.01], [0.144, 10.117, 7.504], [0.609, 8.67, 5.336], [5.844, 3.1, 6.635], [0.024, 8.908, 8.585], [0.727, 7.261, 6.136], [7.322, 1.73, 5.111], [8.996, 7.354, 11.466], [3.467, 6.025, 10.643], [3.282, 8.468, 9.575], [1.306, 0.767, 5.579], [0.179, 10.134, 5.874], [3.346, 6.726, 12.124], [0.671, 2.4, 7.552], [9.138, 5.904, 12.237], [3.73, 6.478, 6.403], [7.495, 7.1, 5.377], [4.603, 0.922, 9.707], [7.357, 3.101, 6.017], [7.618, 3.37, 18.919], [0.69, 9.97, 18.829], [7.373, 6.717, 24.202], [1.072, 3.565, 20.564], [9.676, 9.968, 16.305], [8.521, 1.468, 24.63], [8.461, 0.171, 18.328], [8.847, 3.219, 22.817], [10.254, 1.175, 20.977], [10.187, 8.679, 20.953], [3.271, 4.964, 24.627], [0.873, 3.215, 22.624], [0.834, 8.467, 24.582], [1.556, 10.337, 20.587], [7.507, 3.401, 16.606], [8.522, 8.466, 24.63], [6.386, 3.026, 20.5], [6.122, 3.22, 22.617], [1.097, 9.549, 16.928], [0.663, 3.463, 16.694], [1.192, 7.056, 20.529], [7.374, 3.218, 24.203], [3.277, 8.471, 24.626], [6.081, 8.469, 24.571], [4.713, 8.47, 23.096], [9.899, 4.81, 20.968], [9.965, 8.468, 23.108], [3.276, 1.468, 24.626], [1.492, 5.292, 17.266], [3.592, 3.218, 22.809], [0.392, 0.741, 11.255], [6.47, 5.084, 17.277], [2.297, 8.554, 20.996], [3.597, 6.718, 22.817], [4.623, 0.869, 17.51], [4.712, 1.47, 23.096], [7.376, -0.284, 24.203], [0.832, 1.469, 24.584], [9.964, 1.469, 23.109], [2.126, 3.216, 24.206], [5.879, 10.111, 20.434], [7.605, 4.24, 14.781], [8.846, 6.721, 22.811], [6.076, 4.968, 24.574], [2.126, 6.718, 24.207], [6.123, 6.716, 22.615], [0.875, 6.72, 22.623], [5.441, 4.876, 21.009], [3.596, -0.28, 22.81], [3.329, 3.687, 14.582], [3.206, 9.298, 17.094], [2.131, -0.283, 24.208], [0.214, 3.633, 18.827], [6.025, 6.731, 20.462], [7.395, 1.13, 20.64], [4.933, 1.67, 20.65], [2.24, 1.894, 20.302], [0.829, 4.972, 24.575], [7.703, 6.132, 19.78], [8.519, 4.97, 24.626], [4.71, 4.967, 23.098], [3.568, 2.07, 18.777], [6.08, 1.47, 24.57], [4.965, 8.429, 21.045], [2.084, 5.204, 20.582], [9.063, 4.873, 19.057], [7.437, 8.953, 20.387], [8.849, -0.282, 22.817], [0.875, -0.283, 22.627], [6.124, -0.283, 22.617], [8.956, -0.236, 20.215], [9.96, 4.971, 23.102], [2.869, 5.862, 13.419], [9.216, 4.311, 16.965], [5.437, 9.247, 18.495], [2.357, 2.658, 17.433], [1.725, 0.094, 15.285], [5.098, 5.049, 17.91], [4.196, 9.963, 18.008], [0.748, 7.618, 16.589], [3.431, -0.073, 19.337], [4.898, 3.695, 18.699], [10.36, 6.538, 18.723], [2.113, 7.319, 18.648], [0.484, 2.244, 14.917], [5.293, 5.161, 14.471], [4.827, 6.249, 18.759], [1.019, 0.997, 14.287], [9.106, 0.688, 17.038], [7.238, 6.758, 14.32], [4.565, 4.128, 15.365], [4.094, 4.962, 16.659], [8.02, 1.473, 16.277], [6.789, 4.895, 12.562], [1.094, 6.645, 17.734], [10.282, 1.612, 17.326], [6.863, 5.38, 14.07], [2.075, 4.53, 13.753], [5.446, 3.014, 15.826], [10.357, 0.15, 13.657]]}, "run_times": ["melt and quench of 2 cells with the learned potential PET-MAD, 64 runs (172 atoms): 2,562 to 6,478 s each on 4 vCPUs (AMD EPYC, Intel Xeon).", "r²SCAN relaxation, 127 runs (172 atoms): 106 to 929 s each on 16 vCPUs (AMD EPYC, Intel Xeon).", "HSE06 single point, 4 runs (172 atoms): 365 to 768 s each on 16 vCPUs (AMD EPYC, Intel Xeon)."]}